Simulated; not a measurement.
{"material": "amorphous Ta₁O₂.₁₄N₀.₂₄ on Ga₂AsSb", "family": "amorphous insulators on silicon, germanium and other cubic channels", "design": {"channel": "Ga2AsSb", "host": "Ta", "guest": null, "share": 0.3, "nitrogen": 0.1}, "what": "one periodic stack of amorphous Ta₁O₂.₁₄N₀.₂₄ and Ga₂AsSb(001), with two interfaces", "formula": "Ga48Ta41As20N11O98Sb20", "method": "A stack is periodic, with two abrupt interfaces on Ga₂AsSb(001), and has no native oxide, interlayer, hydrogen or fixed charge. Both of the channel's faces end in Ga. The insulator has just enough extra anions to take the electrons of the faces' cut bonds. The channel is an unstrained, ordered cell of eight atoms, and not a random alloy. The insulator was melted and quenched between the faces by the learned potential PET-MAD, with every mass set to 25 u, under restraints that keep the channel whole, its back bonds free of anions, the anions apart and the film unpolarised. Then r²SCAN relaxed it for up to about eight steps at one k-point, with the channel's inner planes held, and lined up the two sides by the potentials at their atoms. The insulator's edges are medians over 6 cells of the glass alone, which PET-MAD quenched and r²SCAN relaxed. They are from PBE0 with 1/ε∞ of exact exchange, in one snapshot of PET-MAD's zero-point and 300 K vibrations. The channel's edges are HSE06's at r²SCAN's lattice, with the valence edge raised as spin–orbit coupling raises r²SCAN's. The code is our DFT code, but for the channel's lattice and spin–orbit shift and the glass's ε∞, which are VASP's.", "check_against_measurements": {"summary": "This method failed its check, against internal photoemission from one group on 12 channels and photoemission from seven groups on silicon. Between channels, a change in the insulator's conduction edge over the channel's valence edge was 0.68 eV off (root mean square), where 0.5 was allowed and predicting no change gives 0.70. A change of insulator was 0.69 eV off for electrons, against 0.64, and 0.87 for holes, against 0.92. Without silica, both were about twice as far off as predicting no change. Against internal photoemission, the conduction edges of insulators other than silica lay 0.5 eV too low on silicon, on average, and 0.5 eV too high on germanium. Barriers for holes were 0.7 eV too high on average, and Al₂O₃'s and HfO₂'s on silicon 0.9 to 2.3 eV too high. Nine of the alloy channels weren't compared, SiGe among them. The channel's gap, which the barrier for electrons subtracts, is unchecked, as are the density, the permittivity and the bonds.", "properties": {}}, "caveats": ["The potential feels no long-range field, and it sets where the ions near the interface end up, and so the interface's dipole. Melting eight pairs again in r²SCAN moved their mean barriers by up to 0.7 eV, and the standard errors leave that out.", "A stack has a gap if r²SCAN gives it over 0.3 eV at its one k-point. The others are averaged in, and the mean is unsound if they are the majority.", "By our own rule, a cell is partly crystallised if its cations' strongest Bragg peak is over half a perfect crystal's. Glassy ones have 0.15 to 0.4 of it, and some lie between.", "The hybrid's gaps of these glasses can miss those of real films by about 2 eV either way. Silica's is 9.9 eV against a measured 8.9 (Afanas'ev and Stesmans, 2000)."], "this_stack": {"electron_barrier_ev": 1.151, "hole_barrier_ev": 3.226, "r2scan_gap_at_one_k_point_ev": 1.099}, "mean_of_all_stacks": {"electron_barrier_ev": 1.394, "hole_barrier_ev": 2.983, "percent_with_a_gap": 100.0}, "partly_crystallised": false, "strongest_bragg_peak_of_the_cations": 0.208, "mean_atom_of_the_channel_faces": {"bonds_to_insulator_anions": 2.188, "bonds_to_insulator_cations": 0.0, "bonds_along_the_face": 0.0, "share_with_under_four_bonds": 0.0}, "largest_force_left_ev_angstrom": 0.313, "quench_ps": 13.8, "structure_from_learned_potential": {"lattice_angstrom": [[11.814, 0.0, 0.0], [0.0, 11.814, 0.0], [0.0, 0.0, 32.76]], "sites_fractional": [["Ga", 0.9962, 0.9645, 0.4487], ["Ga", 0.2821, 0.2653, 0.4493], ["Ga", 0.9916, 0.4713, 0.4653], ["Ga", 0.2609, 0.7993, 0.4466], ["Ga", 0.4688, 0.9792, 0.4495], ["Ga", 0.7684, 0.3012, 0.4518], ["Ga", 0.4644, 0.4733, 0.448], ["Ga", 0.775, 0.7637, 0.4586], ["As", 0.1269, 0.374, 0.4102], ["Sb", 0.3792, 0.124, 0.3993], ["As", 0.121, 0.8745, 0.398], ["Sb", 0.3662, 0.6335, 0.4069], ["As", 0.624, 0.3855, 0.4054], ["Sb", 0.8719, 0.1261, 0.4129], ["As", 0.6271, 0.8739, 0.4128], ["Sb", 0.8821, 0.6164, 0.4106], ["Ga", 0.012, 0.2485, 0.3644], ["Ga", 0.2386, 0.0031, 0.3578], ["Ga", 0.0033, 0.7413, 0.3601], ["Ga", 0.2354, 0.4991, 0.3625], ["Ga", 0.5166, 0.254, 0.3599], ["Ga", 0.7398, 0.0016, 0.3644], ["Ga", 0.5138, 0.7496, 0.3634], ["Ga", 0.7428, 0.507, 0.3615], ["As", 0.125, 0.125, 0.3155], ["Sb", 0.375, 0.375, 0.3155], ["As", 0.125, 0.625, 0.3155], ["Sb", 0.375, 0.875, 0.3155], ["As", 0.625, 0.125, 0.3155], ["Sb", 0.875, 0.375, 0.3155], ["As", 0.625, 0.625, 0.3155], ["Sb", 0.875, 0.875, 0.3155], ["Ga", 0.0087, 0.0, 0.2705], ["Ga", 0.2413, 0.25, 0.2705], ["Ga", 0.0087, 0.5, 0.2705], ["Ga", 0.2413, 0.75, 0.2705], ["Ga", 0.5087, 0.0, 0.2705], ["Ga", 0.7413, 0.25, 0.2705], ["Ga", 0.5087, 0.5, 0.2705], ["Ga", 0.7413, 0.75, 0.2705], ["As", 0.125, 0.375, 0.2254], ["Sb", 0.375, 0.125, 0.2254], ["As", 0.125, 0.875, 0.2254], ["Sb", 0.375, 0.625, 0.2254], ["As", 0.625, 0.375, 0.2254], ["Sb", 0.875, 0.125, 0.2254], ["As", 0.625, 0.875, 0.2254], ["Sb", 0.875, 0.625, 0.2254], ["Ga", 0.0087, 0.25, 0.1803], ["Ga", 0.2413, 0.0, 0.1803], ["Ga", 0.0087, 0.75, 0.1803], ["Ga", 0.2413, 0.5, 0.1803], ["Ga", 0.5087, 0.25, 0.1803], ["Ga", 0.7413, 0.0, 0.1803], ["Ga", 0.5087, 0.75, 0.1803], ["Ga", 0.7413, 0.5, 0.1803], ["As", 0.125, 0.125, 0.1352], ["Sb", 0.375, 0.375, 0.1352], ["As", 0.125, 0.625, 0.1352], ["Sb", 0.375, 0.875, 0.1352], ["As", 0.625, 0.125, 0.1352], ["Sb", 0.875, 0.375, 0.1352], ["As", 0.625, 0.625, 0.1352], ["Sb", 0.875, 0.875, 0.1352], ["Ga", 0.9976, 0.0156, 0.0921], ["Ga", 0.2386, 0.2507, 0.0898], ["Ga", 0.0074, 0.5074, 0.0885], ["Ga", 0.2393, 0.748, 0.0918], ["Ga", 0.5097, 0.0045, 0.0896], ["Ga", 0.7339, 0.2547, 0.0891], ["Ga", 0.5027, 0.5087, 0.089], ["Ga", 0.7443, 0.7475, 0.0903], ["As", 0.1179, 0.3768, 0.0451], ["Sb", 0.3815, 0.1368, 0.0441], ["As", 0.1144, 0.8795, 0.0558], ["Sb", 0.3607, 0.624, 0.0428], ["As", 0.6191, 0.3845, 0.0438], ["Sb", 0.8815, 0.1529, 0.0438], ["As", 0.6372, 0.8818, 0.0472], ["Sb", 0.879, 0.6372, 0.0401], ["Ga", 0.9874, 0.3068, 0.9871], ["Ga", 0.2299, 0.0024, 0.0157], ["Ga", 0.9911, 0.8035, 0.0018], ["Ga", 0.2529, 0.4593, 0.9959], ["Ga", 0.4799, 0.2915, 0.9966], ["Ga", 0.7825, 0.9896, 0.0054], ["Ga", 0.5241, 0.7409, 0.0108], ["Ga", 0.7389, 0.5062, 0.9985], ["O", 0.4849, 0.7216, 0.7729], ["O", 0.3806, 0.3043, 0.6689], ["Ta", 0.4626, 0.2548, 0.831], ["O", 0.374, 0.928, 0.7658], ["Ta", 0.2122, 0.4503, 0.8121], ["O", 0.9865, 0.1726, 0.7553], ["N", 0.3382, 0.9149, 0.4754], ["N", 0.9101, 0.921, 0.9726], ["O", 0.4339, 0.6993, 0.6696], ["O", 0.9253, 0.4236, 0.761], ["O", 0.5906, 0.2989, 0.8018], ["O", 0.4857, 0.7278, 0.5806], ["Ta", 0.8798, 0.5063, 0.7137], ["O", 0.9673, 0.9797, 0.7114], ["O", 0.7305, 0.8835, 0.6519], ["O", 0.2967, 0.2467, 0.7409], ["O", 0.5428, 0.8856, 0.7085], ["O", 0.0972, 0.4075, 0.5038], ["Ta", 0.0289, 0.7454, 0.5128], ["N", 0.3714, 0.3785, 0.9686], ["Ta", 0.9345, 0.2844, 0.7941], ["O", 0.7219, 0.7765, 0.9307], ["O", 0.124, 0.7596, 0.6825], ["O", 0.824, 0.3089, 0.8353], ["O", 0.2971, 0.7549, 0.9132], ["O", 0.7287, 0.4449, 0.7275], ["Ta", 0.1865, 0.6046, 0.6986], ["Ta", 0.6479, 0.3164, 0.7462], ["O", 0.4988, 0.4027, 0.7374], ["O", 0.2372, 0.4697, 0.7502], ["Ta", 0.1221, 0.9163, 0.7092], ["Ta", 0.1237, 0.0714, 0.6035], ["O", 0.7282, 0.0251, 0.7254], ["N", 0.2304, 0.4439, 0.8753], ["O", 0.847, 0.9734, 0.5831], ["O", 0.4448, 0.3534, 0.881], ["O", 0.1219, 0.3483, 0.955], ["Ta", 0.8702, 0.106, 0.7229], ["O", 0.5045, 0.9745, 0.6344], ["Ta", 0.5717, 0.1871, 0.5246], ["O", 0.1076, 0.982, 0.9085], ["O", 0.9215, 0.8388, 0.4808], ["O", 0.6821, 0.2585, 0.4971], ["Ta", 0.4083, 0.8052, 0.7218], ["O", 0.7286, 0.2008, 0.8996], ["Ta", 0.1353, 0.8007, 0.6214], ["O", 0.5648, 0.2192, 0.9583], ["O", 0.6851, 0.094, 0.6463], ["Ta", 0.1584, 0.6796, 0.9225], ["N", 0.6249, 0.5376, 0.5658], ["O", 0.7284, 0.5355, 0.9364], ["O", 0.2744, 0.8272, 0.825], ["Ta", 0.4898, 0.4732, 0.5486], ["Ta", 0.8754, 0.2135, 0.8812], ["O", 0.9604, 0.7797, 0.6359], ["O", 0.1212, 0.8289, 0.7581], ["O", 0.097, 0.7173, 0.8716], ["O", 0.7271, 0.744, 0.8015], ["O", 0.1648, 0.7432, 0.4879], ["Ta", 0.3618, 0.9681, 0.8266], ["Ta", 0.5969, 0.037, 0.6896], ["O", 0.8184, 0.6543, 0.6959], ["O", 0.6104, 0.204, 0.7112], ["O", 0.5013, 0.7731, 0.9527], ["Ta", 0.3872, 0.8836, 0.933], ["O", 0.872, 0.3841, 0.4773], ["O", 0.6458, 0.1109, 0.5657], ["O", 0.7176, 0.0226, 0.9552], ["O", 0.048, 0.9034, 0.831], ["N", 0.108, 0.3138, 0.6655], ["O", 0.2446, 0.165, 0.621], ["Ta", 0.3515, 0.3821, 0.7208], ["O", 0.5099, 0.1513, 0.8733], ["O", 0.8682, 0.2054, 0.6803], ["Ta", 0.7851, 0.9198, 0.9126], ["O", 0.1665, 0.9699, 0.5626], ["Ta", 0.3387, 0.0898, 0.7458], ["Ta", 0.9657, 0.2914, 0.6428], ["Ta", 0.0843, 0.0444, 0.8531], ["Ta", 0.011, 0.0394, 0.9486], ["Ta", 0.2483, 0.0146, 0.5101], ["O", 0.4804, 0.5633, 0.9197], ["N", 0.304, 0.8175, 0.6065], ["O", 0.9685, 0.363, 0.5889], ["Ta", 0.2471, 0.3201, 0.6378], ["O", 0.6708, 0.9769, 0.8829], ["O", 0.1871, 0.6072, 0.8102], ["N", 0.9545, 0.3639, 0.8935], ["O", 0.0113, 0.5779, 0.9295], ["O", 0.2059, 0.6376, 0.635], ["O", 0.15, 0.1912, 0.8854], ["O", 0.105, 0.1842, 0.5524], ["Ta", 0.3653, 0.6688, 0.6204], ["O", 0.3494, 0.3612, 0.8097], ["O", 0.8745, 0.4163, 0.9725], ["O", 0.1003, 0.7645, 0.9639], ["O", 0.2414, 0.5527, 0.9474], ["N", 0.1206, 0.9518, 0.6447], ["O", 0.1141, 0.0776, 0.9887], ["O", 0.9504, 0.1927, 0.9444], ["Ta", 0.7089, 0.9912, 0.6004], ["Ta", 0.6451, 0.695, 0.5596], ["O", 0.0379, 0.5648, 0.7127], ["Ta", 0.888, 0.4949, 0.9179], ["O", 0.5229, 0.0775, 0.4895], ["O", 0.492, 0.3113, 0.5505], ["O", 0.8642, 0.8236, 0.8714], ["Ta", 0.8169, 0.7533, 0.6496], ["O", 0.4428, 0.0845, 0.7046], ["O", 0.2179, 0.3833, 0.5847], ["Ta", 0.4476, 0.9019, 0.5896], ["O", 0.497, 0.9996, 0.9425], ["O", 0.3532, 0.9656, 0.8841], ["O", 0.7084, 0.7247, 0.509], ["O", 0.9882, 0.1451, 0.619], ["O", 0.8894, 0.427, 0.6662], ["Ta", 0.0916, 0.3375, 0.5531], ["O", 0.5846, 0.6881, 0.8677], ["O", 0.4852, 0.5457, 0.4989], ["O", 0.1876, 0.0483, 0.732], ["O", 0.2904, 0.6795, 0.7305], ["O", 0.8987, 0.0392, 0.8973], ["O", 0.2958, 0.8857, 0.6967], ["O", 0.2713, 0.1614, 0.4937], ["O", 0.082, 0.3604, 0.8149], ["O", 0.7886, 0.2321, 0.7607], ["O", 0.7583, 0.6959, 0.6009], ["O", 0.3882, 0.5304, 0.5888], ["N", 0.4082, 0.122, 0.8006], ["O", 0.3889, 0.3565, 0.471], ["Ta", 0.119, 0.3382, 0.8981], ["O", 0.9782, 0.6035, 0.5043], ["O", 0.9721, 0.6945, 0.8011], ["O", 0.0685, 0.7593, 0.5688], ["Ta", 0.6128, 0.6565, 0.9294], ["Ta", 0.8535, 0.7059, 0.8356], ["O", 0.3846, 0.0057, 0.5549], ["Ta", 0.3699, 0.4513, 0.9159], ["O", 0.2157, 0.0498, 0.8221], ["Ta", 0.1315, 0.7653, 0.8136], ["O", 0.1053, 0.9884, 0.4875], ["O", 0.8396, 0.5756, 0.867], ["O", 0.5179, 0.9, 0.8297], ["O", 0.2769, 0.4786, 0.6753], ["Ta", 0.573, 0.7608, 0.817], ["N", 0.9716, 0.1543, 0.8354], ["O", 0.6191, 0.6275, 0.9893], ["Ta", 0.5971, 0.1106, 0.9197], ["O", 0.2988, 0.9142, 0.9765], ["O", 0.6145, 0.8782, 0.5712]]}, "structure_after_r2scan": {"lattice_angstrom": [[11.814, 0.0, 0.0], [0.0, 11.814, 0.0], [0.0, 0.0, 32.76]], "sites_fractional": [["Ga", 0.0038, 0.9459, 0.4512], ["Ga", 0.2791, 0.2447, 0.4451], ["Ga", 0.9955, 0.4619, 0.4641], ["Ga", 0.2681, 0.781, 0.4427], ["Ga", 0.4724, 0.9678, 0.4474], ["Ga", 0.7758, 0.2897, 0.4488], ["Ga", 0.4582, 0.4552, 0.4498], ["Ga", 0.7815, 0.7502, 0.4568], ["As", 0.1291, 0.3671, 0.4093], ["Sb", 0.3852, 0.1125, 0.3968], ["As", 0.1255, 0.8679, 0.3975], ["Sb", 0.3762, 0.62, 0.4057], ["As", 0.6244, 0.3783, 0.4063], ["Sb", 0.8822, 0.1151, 0.414], ["As", 0.6325, 0.8654, 0.4124], ["Sb", 0.8854, 0.6071, 0.4087], ["Ga", 0.0112, 0.2448, 0.3639], ["Ga", 0.237, 0.0001, 0.3569], ["Ga", 0.0012, 0.7391, 0.3595], ["Ga", 0.2352, 0.4965, 0.3618], ["Ga", 0.5169, 0.2529, 0.3594], ["Ga", 0.7415, 0.9994, 0.3646], ["Ga", 0.5152, 0.7469, 0.3626], ["Ga", 0.7396, 0.5035, 0.3614], ["As", 0.125, 0.125, 0.3155], ["Sb", 0.375, 0.375, 0.3155], ["As", 0.125, 0.625, 0.3155], ["Sb", 0.375, 0.875, 0.3155], ["As", 0.625, 0.125, 0.3155], ["Sb", 0.875, 0.375, 0.3155], ["As", 0.625, 0.625, 0.3155], ["Sb", 0.875, 0.875, 0.3155], ["Ga", 0.0087, 0.0, 0.2705], ["Ga", 0.2413, 0.25, 0.2705], ["Ga", 0.0087, 0.5, 0.2705], ["Ga", 0.2413, 0.75, 0.2705], ["Ga", 0.5087, 0.0, 0.2705], ["Ga", 0.7413, 0.25, 0.2705], ["Ga", 0.5087, 0.5, 0.2705], ["Ga", 0.7413, 0.75, 0.2705], ["As", 0.125, 0.375, 0.2254], ["Sb", 0.375, 0.125, 0.2254], ["As", 0.125, 0.875, 0.2254], ["Sb", 0.375, 0.625, 0.2254], ["As", 0.625, 0.375, 0.2254], ["Sb", 0.875, 0.125, 0.2254], ["As", 0.625, 0.875, 0.2254], ["Sb", 0.875, 0.625, 0.2254], ["Ga", 0.0087, 0.25, 0.1803], ["Ga", 0.2413, 0.0, 0.1803], ["Ga", 0.0087, 0.75, 0.1803], ["Ga", 0.2413, 0.5, 0.1803], ["Ga", 0.5087, 0.25, 0.1803], ["Ga", 0.7413, 0.0, 0.1803], ["Ga", 0.5087, 0.75, 0.1803], ["Ga", 0.7413, 0.5, 0.1803], ["As", 0.125, 0.125, 0.1352], ["Sb", 0.375, 0.375, 0.1352], ["As", 0.125, 0.625, 0.1352], ["Sb", 0.375, 0.875, 0.1352], ["As", 0.625, 0.125, 0.1352], ["Sb", 0.875, 0.375, 0.1352], ["As", 0.625, 0.625, 0.1352], ["Sb", 0.875, 0.875, 0.1352], ["Ga", 0.9996, 0.0139, 0.0926], ["Ga", 0.2377, 0.2519, 0.0897], ["Ga", 0.0075, 0.5083, 0.0882], ["Ga", 0.2399, 0.7458, 0.0914], ["Ga", 0.5097, 0.0035, 0.0896], ["Ga", 0.7315, 0.2562, 0.0896], ["Ga", 0.5018, 0.5064, 0.0883], ["Ga", 0.7435, 0.7467, 0.0901], ["As", 0.1153, 0.3753, 0.0437], ["Sb", 0.3788, 0.1338, 0.0438], ["As", 0.1131, 0.8769, 0.0548], ["Sb", 0.3551, 0.6169, 0.0407], ["As", 0.614, 0.3776, 0.0418], ["Sb", 0.8793, 0.1505, 0.0447], ["As", 0.6332, 0.8775, 0.0456], ["Sb", 0.8763, 0.6353, 0.0389], ["Ga", 0.9737, 0.2971, 0.9882], ["Ga", 0.2297, 0.9986, 0.0147], ["Ga", 0.9903, 0.8006, 0.0009], ["Ga", 0.2509, 0.4516, 0.9924], ["Ga", 0.4765, 0.2782, 0.9934], ["Ga", 0.7803, 0.9889, 0.0065], ["Ga", 0.5204, 0.7322, 0.0102], ["Ga", 0.7362, 0.4997, 0.9984], ["O", 0.5187, 0.7251, 0.7758], ["O", 0.398, 0.2952, 0.6669], ["Ta", 0.462, 0.229, 0.8275], ["O", 0.384, 0.9059, 0.7702], ["Ta", 0.2128, 0.4203, 0.8092], ["O", 0.9907, 0.1404, 0.753], ["N", 0.3419, 0.8977, 0.4726], ["N", 0.9084, 0.9216, 0.9727], ["O", 0.445, 0.6815, 0.6731], ["O", 0.9423, 0.3939, 0.7533], ["O", 0.5877, 0.262, 0.7955], ["O", 0.5058, 0.7024, 0.5835], ["Ta", 0.8939, 0.4846, 0.7097], ["O", 0.9717, 0.9543, 0.7069], ["O", 0.7469, 0.8519, 0.6467], ["O", 0.3077, 0.2168, 0.7344], ["O", 0.5533, 0.8677, 0.7066], ["O", 0.0963, 0.3776, 0.5009], ["Ta", 0.0472, 0.7347, 0.5092], ["N", 0.3653, 0.3629, 0.9644], ["Ta", 0.9341, 0.2585, 0.7904], ["O", 0.7068, 0.7685, 0.9341], ["O", 0.1544, 0.751, 0.6793], ["O", 0.8332, 0.3018, 0.8316], ["O", 0.2848, 0.7474, 0.9097], ["O", 0.7414, 0.4241, 0.723], ["Ta", 0.202, 0.5931, 0.6967], ["Ta", 0.6544, 0.2986, 0.7414], ["O", 0.5076, 0.3857, 0.735], ["O", 0.2412, 0.4502, 0.7469], ["Ta", 0.1278, 0.8999, 0.7072], ["Ta", 0.1473, 0.0594, 0.6051], ["O", 0.7331, 0.0057, 0.725], ["N", 0.2264, 0.4104, 0.8711], ["O", 0.863, 0.949, 0.5797], ["O", 0.4409, 0.3319, 0.8759], ["O", 0.1115, 0.334, 0.9551], ["Ta", 0.8779, 0.0838, 0.7193], ["O", 0.5211, 0.959, 0.6318], ["Ta", 0.5877, 0.1667, 0.5231], ["O", 0.0943, 0.9549, 0.9065], ["O", 0.9247, 0.8197, 0.4779], ["O", 0.6953, 0.2356, 0.4939], ["Ta", 0.4228, 0.7894, 0.726], ["O", 0.7271, 0.1871, 0.8936], ["Ta", 0.1594, 0.7941, 0.6162], ["O", 0.557, 0.2049, 0.9532], ["O", 0.7083, 0.0659, 0.6452], ["Ta", 0.1498, 0.6684, 0.9204], ["N", 0.6373, 0.5149, 0.5594], ["O", 0.7222, 0.5271, 0.9338], ["O", 0.2585, 0.8107, 0.8249], ["Ta", 0.4969, 0.4491, 0.5504], ["Ta", 0.8758, 0.2008, 0.8794], ["O", 0.987, 0.7632, 0.6325], ["O", 0.1211, 0.8008, 0.755], ["O", 0.0803, 0.691, 0.8676], ["O", 0.7544, 0.7753, 0.8183], ["O", 0.1779, 0.7105, 0.482], ["Ta", 0.3413, 0.952, 0.8294], ["Ta", 0.6087, 0.0168, 0.6875], ["O", 0.8349, 0.6317, 0.69], ["O", 0.627, 0.1931, 0.7032], ["O", 0.4869, 0.7533, 0.9512], ["Ta", 0.3794, 0.8703, 0.9324], ["O", 0.8683, 0.3846, 0.474], ["O", 0.6627, 0.086, 0.5632], ["O", 0.7167, 0.0213, 0.9556], ["O", 0.0107, 0.8635, 0.8269], ["N", 0.1291, 0.3008, 0.6593], ["O", 0.2731, 0.1546, 0.6181], ["Ta", 0.3589, 0.3597, 0.7204], ["O", 0.5139, 0.1285, 0.8686], ["O", 0.8883, 0.1874, 0.6779], ["Ta", 0.7863, 0.9013, 0.9184], ["O", 0.1785, 0.9388, 0.5697], ["Ta", 0.3423, 0.0569, 0.7427], ["Ta", 0.9838, 0.273, 0.6399], ["Ta", 0.0483, 0.0049, 0.8521], ["Ta", 0.0095, 0.0374, 0.9462], ["Ta", 0.2557, 0.9868, 0.5102], ["O", 0.4773, 0.5418, 0.9156], ["N", 0.3279, 0.7956, 0.6066], ["O", 0.985, 0.3338, 0.5847], ["Ta", 0.2705, 0.3122, 0.6333], ["O", 0.6823, 0.9587, 0.8828], ["O", 0.1934, 0.5817, 0.8073], ["N", 0.9486, 0.359, 0.8915], ["O", 0.0086, 0.566, 0.9311], ["O", 0.221, 0.6238, 0.6323], ["O", 0.0929, 0.1681, 0.8892], ["O", 0.1303, 0.1546, 0.5504], ["Ta", 0.3845, 0.6444, 0.6234], ["O", 0.3525, 0.3401, 0.8027], ["O", 0.866, 0.4095, 0.9711], ["O", 0.0971, 0.7513, 0.963], ["O", 0.2371, 0.5381, 0.9407], ["N", 0.1417, 0.9411, 0.6466], ["O", 0.1206, 0.0719, 0.9834], ["O", 0.9326, 0.1845, 0.9452], ["Ta", 0.7261, 0.9671, 0.5981], ["Ta", 0.6628, 0.6714, 0.5579], ["O", 0.053, 0.5513, 0.7072], ["Ta", 0.8828, 0.4898, 0.9168], ["O", 0.5236, 0.0643, 0.4888], ["O", 0.5056, 0.2879, 0.549], ["O", 0.8931, 0.8081, 0.8913], ["Ta", 0.8424, 0.7291, 0.6441], ["O", 0.4621, 0.0684, 0.7064], ["O", 0.2399, 0.3623, 0.5779], ["Ta", 0.4663, 0.879, 0.5879], ["O", 0.4981, 0.9794, 0.9367], ["O", 0.3331, 0.9601, 0.8862], ["O", 0.7117, 0.7065, 0.506], ["O", 0.0056, 0.1242, 0.6168], ["O", 0.9066, 0.4093, 0.6613], ["Ta", 0.1093, 0.3096, 0.5498], ["O", 0.5842, 0.6783, 0.8683], ["O", 0.4628, 0.5215, 0.5026], ["O", 0.1847, 0.0292, 0.7341], ["O", 0.3041, 0.6673, 0.7323], ["O", 0.8991, 0.0306, 0.8952], ["O", 0.3153, 0.8868, 0.7024], ["O", 0.2609, 0.1254, 0.4861], ["O", 0.0858, 0.3283, 0.809], ["O", 0.7944, 0.2126, 0.7569], ["O", 0.7857, 0.6673, 0.5952], ["O", 0.413, 0.4986, 0.5972], ["N", 0.3849, 0.1012, 0.8001], ["O", 0.386, 0.3315, 0.4687], ["Ta", 0.1065, 0.3211, 0.8994], ["O", 0.9902, 0.5935, 0.5014], ["O", 0.9741, 0.6649, 0.7977], ["O", 0.0938, 0.7388, 0.5648], ["Ta", 0.6033, 0.6422, 0.9286], ["Ta", 0.8924, 0.7207, 0.8426], ["O", 0.3914, 0.9748, 0.5525], ["Ta", 0.3662, 0.4309, 0.9114], ["O", 0.1866, 0.0206, 0.8267], ["Ta", 0.1285, 0.7291, 0.8075], ["O", 0.1082, 0.9304, 0.4952], ["O", 0.8495, 0.5856, 0.8684], ["O", 0.5004, 0.89, 0.8379], ["O", 0.2931, 0.4675, 0.674], ["Ta", 0.5914, 0.7719, 0.8231], ["N", 0.951, 0.1275, 0.8306], ["O", 0.6107, 0.6141, 0.9883], ["Ta", 0.5994, 0.0934, 0.9171], ["O", 0.2999, 0.9028, 0.9775], ["O", 0.6294, 0.8554, 0.5686]]}, "definitions": "The barrier for holes is the channel's valence edge less the insulator's, and that for electrons is the insulator's conduction edge less the channel's. By our own rule, the glass's valence edge passes over one filled level for every 20 anions, which in oxides usually puts it 0.2 to 0.7 eV under the highest, and with nitrogen can put it further. Its conduction edge passes over up to as many empty levels that are spread over fewer than ten atoms.", "run_times": ["r²SCAN and HSE06 on the channel's crystal in our DFT code (8 atoms): 91 s on 16 vCPUs (AMD EPYC).", "melt, quench and vibrations of the glass with PET-MAD, 6 runs (98 atoms): 808 to 2,066 s each on 4 vCPUs (AMD EPYC, Intel Xeon).", "r²SCAN relaxation of the glass in our DFT code, 6 runs (98 atoms): 106 to 384 s each on 16 vCPUs (AMD EPYC).", "levels of the glass in our DFT code, once with HSE06 and twice with dielectric-dependent PBE0, 6 runs (98 atoms): 179 to 394 s each on 16 vCPUs (AMD EPYC).", "melt and quench of the insulator on the channel with PET-MAD, 10 runs (238 atoms): 737 to 4,923 s each on 16 vCPUs (AMD EPYC, Intel Xeon).", "r²SCAN relaxation of the stack in our DFT code, 10 runs (238 atoms): 312 to 1,064 s each on 16 vCPUs (AMD EPYC, Intel Xeon)."]}